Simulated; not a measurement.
{"formula": "CuScOSe", "space_group": "P4/nmm", "property": "effective masses", "method": {"name": "r²SCAN without spin–orbit coupling or phonons, as the bare bands' conductivity masses, averaged over each edge's carriers at 300 K", "program": "The DFT code and BoltzTraP2 26.3.1", "known_error": "In our tests against HSE06 with spin–orbit coupling, r²SCAN's mean masses were 8% off for the electrons of 12 semiconductors and 13% off for the holes of nine, which were mostly too light."}, "notes": ["A carrier's mass is the harmonic mean over directions.", "The distance to the next band is the least at one k-point, among the states within 0.1 eV of the edge.", "Coordinates of k are in the reciprocal axes of the conventional cell.", "The remaining notes are on the crystal's structure and ground state.", "r²SCAN puts Cu's and Ag's filled d levels too high, so such a compound's gap is typically 0.6 to 1.1 eV too narrow, and can close."], "caution": "Some of these results are doubtful; see the notes after them.", "values": {"electron_mass_mₑ": 1.4, "electron_masses_by_direction_mₑ": {"in the ab plane": 1.7, "along c": 0.96}, "electron_density_of_states_mass_mₑ": 6.2, "effective_density_of_conduction_states_at_300_K_per_cm3": 3.9e+20, "conduction_bottom_at": "near k = (0.39, 0.39, 0.11)", "distance_to_the_next_conduction_band_eV": 0.0, "hole_mass_mₑ": 0.74, "hole_masses_by_direction_mₑ": {"in the ab plane": 0.56, "along c": 2.2}, "hole_density_of_states_mass_mₑ": 4.0, "effective_density_of_valence_states_at_300_K_per_cm3": 2e+20, "valence_top_at": "Γ", "distance_to_the_next_valence_band_eV": 0.0}, "structure": {"origin_choice": 2, "cell": {"a": 3.68, "c": 8.712}, "sites": [["Cu", "2a", 0.75, 0.25, 0], ["Sc", "2c", 0.25, 0.25, 0.3852], ["O", "2b", 0.75, 0.25, 0.5], ["Se", "2c", 0.25, 0.25, 0.8054]], "relaxed_in": "r²SCAN", "starting_structure": "a calculated one from the Open Quantum Materials Database"}, "ground_state": {"method": "r²SCAN", "program": "dft", "energy_above_hull_meV_per_atom": 61, "magnetic_order": "none"}, "notes_on_the_results": {"notes": ["Two bands meet at the valence top.", "HSE06 puts the valence top near k = (0.14, 0, 0), so the holes' masses may differ from these."]}, "run_times": {"this_property": ["r²SCAN single point with band energies, 3 runs (8 atoms, 72 k-points): from 6 s (bands at 2 k-points) to 18 s (bands at 252 k-points) on 4 vCPUs (AMD EPYC), summing to 34 s.", "r²SCAN single point with band energies, 4 runs (8 atoms, 72 k-points): from 9 s (bands at 254 k-points) to 13 s (bands at 320 k-points) on 16 vCPUs (AMD EPYC), summing to 41 s.", "BoltzTraP2, band interpolation and Boltzmann transport (8 atoms, 4 bands, 795 irreducible k-points): 45 s on 4 vCPUs (AMD EPYC).", "Together these used 16 vCPU-minutes."]}}